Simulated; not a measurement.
{"formula": "C16H22N4NiO10S2", "space_group": "P-1", "property": "relaxed structure and formation energy", "method": {"name": "r²SCAN+rVV10", "program": "dft", "known_error": "On molecular and organic crystals with hydrogen in our tests, none with a Hubbard U, it put 14 formation energies 0.1 eV per atom below their measured enthalpies, and made volumes 5% too small, on average. Its competing phases and elements may have used any of our builds. Put on one zero, their energies agreed within 0.13 meV per atom in nine of ten, but about one magnetic run in fifty ended in another state."}, "notes": ["The hull is built from a list of measured and predicted phases of these elements, in the same method. Most of those were relaxed by a learned potential and then loosely by DFT, which in a few left the potential's cell as it was.", "In our tests the cohesive energies of 22 transition metals missed by 0.4 eV per atom on average, and a compound carries its elements' errors in proportion.", "The formation energy leaves out zero-point energy, which matters with so much hydrogen, and in our tests those of compounds rich in N–H bonds lay 0.06 to 0.19 eV per atom below their measured enthalpies.", "The cohesive energy is relative to free atoms, and not to free molecules.", "An organic compound can lie far above the hull and still keep, since its bonds change only over high barriers.", "The groups are judged by their atoms' distances, and leave out bonds to metals.", "A label such as N1 counts that element's sites, in the structure's order.", "The formation energy is relative to N₂ molecules, H₂ molecules, ferromagnetic fcc Ni, graphite, O₂ molecules and orthorhombic S₈.", "Our list of phases has no other structure of this formula, so none was compared.", "Without a U, the gap in r²SCAN+rVV10 of a compound with moments on an open d shell can be several times too narrow.", "r²SCAN+rVV10 can choose the wrong magnetic order, or give one to a crystal that really has none."], "caution": "Some of these results are doubtful; see the notes after them.", "structure": {"cell": {"a": 8.233, "b": 8.507, "c": 9.055, "alpha": 107.15, "beta": 102.87, "gamma": 111.88}, "sites": [["N", "2i", 0.2243, 0.9522, 0.0669], ["N", "2i", 0.4029, 0.8159, 0.0452], ["H", "2i", 0.0554, 0.7727, 0.2597], ["H", "2i", 0.0879, 0.0265, 0.7455], ["H", "2i", 0.1173, 0.1388, 0.341], ["H", "2i", 0.1504, 0.7248, 0.8402], ["H", "2i", 0.1993, 0.2952, 0.9698], ["H", "2i", 0.2987, 0.3417, 0.1504], ["H", "2i", 0.3355, 0.7262, 0.3396], ["H", "2i", 0.3526, 0.5443, 0.5003], ["H", "2i", 0.3945, 0.1533, 0.3207], ["H", "2i", 0.3818, 0.0185, 0.709], ["H", "2i", 0.4507, 0.729, 0.9907], ["Ni", "1a", 0, 0, 0], ["C", "2i", 0.0611, 0.6934, 0.3331], ["C", "2i", 0.0817, 0.4871, 0.5224], ["C", "2i", 0.0865, 0.3828, 0.6196], ["C", "2i", 0.2201, 0.6666, 0.3781], ["C", "2i", 0.2452, 0.8183, 0.9669], ["C", "2i", 0.2297, 0.565, 0.4692], ["C", "2i", 0.3761, 0.0387, 0.2156], ["C", "2i", 0.4887, 0.9554, 0.2035], ["O", "2i", -0.0011, 0.9209, 0.7571], ["O", "2i", 0.1719, 0.2828, 0.0665], ["O", "2i", 0.2562, 0.2508, 0.7886], ["O", "2i", 0.3133, 0.2565, 0.5377], ["O", "2i", 0.4465, 0.5462, 0.7857], ["S", "2i", 0.2907, 0.3569, 0.6867]], "relaxed_in": "r²SCAN+rVV10", "before_relaxation": {"source": "a measured one from the Crystallography Open Database", "space_group": "P-1", "cell": {"a": 8.285, "b": 8.925, "c": 9.088, "alpha": 107.7, "beta": 101.63, "gamma": 111.97}, "sites": [["N", "2i", 0.2138, 0.9401, 0.0617], ["N", "2i", 0.3821, 0.8009, 0.0352], ["H", "2i", 0.061, 0.756, 0.2789], ["H", "2i", 0.07, 0.01, 0.741], ["H", "2i", 0.098, 0.132, 0.324], ["H", "2i", 0.144, 0.7281, 0.8575], ["H", "2i", 0.198, 0.289, 0.989], ["H", "2i", 0.285, 0.321, 0.143], ["H", "2i", 0.3235, 0.7169, 0.3541], ["H", "2i", 0.3366, 0.5526, 0.5006], ["H", "2i", 0.3955, 0.1208, 0.2975], ["H", "2i", 0.4169, 0.035, 0.7335], ["H", "2i", 0.4174, 0.7243, 0.9919], ["Ni", "1a", 0, 0, 0], ["C", "2i", 0.0648, 0.689, 0.3392], ["C", "2i", 0.0808, 0.4887, 0.5225], ["C", "2i", 0.0837, 0.3863, 0.6165], ["C", "2i", 0.2231, 0.6653, 0.3846], ["C", "2i", 0.2291, 0.8074, 0.9635], ["C", "2i", 0.2313, 0.5678, 0.4726], ["C", "2i", 0.3677, 0.0218, 0.2043], ["C", "2i", 0.4722, 0.9366, 0.1884], ["O", "2i", 0.0026, 0.9291, 0.7585], ["O", "2i", 0.1837, 0.2675, 0.0682], ["O", "2i", 0.2425, 0.2497, 0.7733], ["O", "2i", 0.3114, 0.2706, 0.5325], ["O", "2i", 0.4351, 0.5356, 0.7846], ["S", "2i", 0.2839, 0.3577, 0.6806]]}}, "values": {"formation_energy_eV_per_atom": -0.473, "energy_above_hull_meV_per_atom": 183, "cohesive_energy_eV_per_atom": 4.72, "band_gap_eV": 2.67, "gap_is_direct": true, "least_direct_gap_eV": 2.67, "density_g_per_cm3": 1.76, "volume_Å3_per_atom": 9.48, "magnetic_order": "ferromagnetic", "kind_of_order_is_decided_in_this_method": false, "net_moment_μB_per_formula_unit": 2.0, "covalent_groups_of_non_metals_per_formula_unit": {"C3H4N2": 2, "C10H6O6S2": 1, "H2O": 4}, "dimensions_of_bonding": 0, "is_polar": false, "nearest_neighbours_Å": {"H–O": 0.97, "N–H": 1.02, "H–C": 1.08, "N–C": 1.32, "C–C": 1.37, "O–S": 1.46, "N–Ni": 2.04}, "neighbours": {"N1": "2 C at 1.32 and 1.38 Å (106° apart) and 1 Ni at 2.04 Å", "N2": "1 H at 1.02 Å and 2 C at 1.34 and 1.37 Å (C–N–C 108°)", "H1, H4, H7, H8, H9 and H10": "1 C at 1.08 Å", "H2, H3, H5 and H6": "1 O at 0.97 to 0.98 Å, facing 1 O at 1.75 to 1.81 Å (O–H···O 152 to 172°)", "H11": "1 N at 1.02 Å, facing 1 O at 2.02 Å (N–H···O 151°)", "Ni": "2 N at 2.04 Å and 4 O (2 at 2.09 and 2 at 2.10 Å) [NiN₂O₄ octahedron, angles 87 to 93°]", "C1, C4 and C6": "1 H at 1.08 Å and 2 C at 1.37 to 1.42 Å (C–C–C 120 to 121°)", "C2": "3 C (1 at 1.42 and 2 at 1.43 Å)", "C3": "2 C at 1.37 and 1.43 Å (122° apart) and 1 S at 1.77 Å", "C5": "1 H at 1.08 Å and 2 N at 1.32 and 1.34 Å (N–C–N 111°)", "C7 and C8": "1 H at 1.08 Å, 1 C at 1.37 Å and 1 N at 1.37 to 1.38 Å (C–C–N 106 to 109°)", "O1 and O2": "2 H at 0.97 to 0.98 Å (101 to 106° apart) and 1 Ni at 2.09 to 2.10 Å", "O3, O4 and O5": "1 S at 1.46 to 1.47 Å", "S": "3 O (2 at 1.46 and 1 at 1.47 Å) and 1 C at 1.77 Å"}, "lowest_mixture_of_other_formulas": [{"formula": "(NH4)4(CO3)(HCO3)2·H2O", "space_group": "Fmm2", "share_of_atoms": 0.336, "formation_energy_eV_per_atom": -0.915, "structure_is_from": "the Materials Project"}, {"formula": "(NH4)2CO3·H2O", "space_group": "Pnma", "share_of_atoms": 0.309, "formation_energy_eV_per_atom": -0.855, "structure_is_from": "OQMD"}, {"formula": "C", "share_of_atoms": 0.245}, {"formula": "H2O", "space_group": "R-3", "share_of_atoms": 0.054, "formation_energy_eV_per_atom": -1.067, "structure_is_from": "the Materials Project"}, {"formula": "NiS2", "space_group": "Pa-3", "share_of_atoms": 0.054, "formation_energy_eV_per_atom": -0.46, "structure_is_from": "the Materials Project"}], "energy_above_that_mixture_meV_per_atom": 183}, "measured": ["Measured at an unlisted temperature: a = 8.285 Å, b = 8.925 Å, c = 9.088 Å, α = 107.70°, β = 101.63° and γ = 111.97° (Acta Crystallographica E, 2008; COD 2217468). The relaxed volume is 6.0% smaller. In the measured cell, the relaxed fractional coordinates put every atom but H within 0.20 Å of its measured place, and every H within 0.31 Å. A measured place of H is often rough, above all where it was found with X-rays, which hardly see H and put it too near the atom that it is bonded to."], "notes_on_the_results": {"notes": ["DFT reaches this structure both by itself and after a learned potential has taken the relaxation's first steps. No distortion of lower symmetry was looked for, except any that an order of spins or orbitals brings, so the crystal may be unstable against one.", "Its volume ends 6% smaller than in the measured structure from which it began. The calculation leaves out thermal and zero-point expansion.", "The strongest bonds, judged by their lengths, form separate NiC₆O₄N₄H₁₆ and C₁₀H₆O₆S₂ groups, and the shortest contact between those is H–O at 1.75 Å. Between atoms other than H it is O–O at 2.70 Å.", "The magnetic order is undecided, since the lowest states are too close to rank with confidence. The spins lie 8.2 Å or more apart and hardly couple, so they would be paramagnetic at all but the lowest temperatures.", "The band gap is direct, at Γ. Both edges of the gap belong to the majority spin. The conduction bands are as low at the zone-boundary point k = (0.5, −0.5, 0), to within 0.01 eV. Here k is in the reciprocal axes of the conventional cell."]}, "run_times": {"relaxation_and_ground_state": ["The learned potential PET-OMat, first guess at the structure, which DFT may not use (55 atoms): 28 s on 4 vCPUs (AMD EPYC).", "r²SCAN+rVV10 single point, 19 runs: from 7 s (55 atoms, 18 k-points, spin-polarised, light settings) to 44 s (55 atoms, 80 k-points, spin-polarised) on 16 vCPUs (AMD EPYC), summing to 4.8 min.", "r²SCAN+rVV10 relaxation, 6 runs (spin-polarised): from 20 s (55 atoms, 3×3×3 k-mesh, 2 steps) to 82 s (55 atoms, 3×3×3 k-mesh, 16 steps) on 16 vCPUs (AMD EPYC), summing to 4.9 min.", "r²SCAN+rVV10 single point with band energies, 2 runs (55 atoms, 80 k-points, spin-polarised): 44 s (bands at 31 k-points) and 74 s (bands at 94 k-points) on 16 vCPUs (AMD EPYC).", "Together these used 3.1 vCPU-hours."]}}